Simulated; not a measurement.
{"formula": "CsK2RhO4", "space_group": "I-42m", "property": "relaxed structure and formation energy", "method": {"name": "r²SCAN", "program": "dft", "known_error": "On oxides and halides in our tests, it missed measured formation enthalpies by 0.07 eV per atom and volumes by 1% on average. Its competing phases and elements may have used any of our builds. Put on one zero, their energies agreed within 0.13 meV per atom in nine of ten, but about one magnetic run in fifty ended in another state."}, "notes": ["A learned potential took the relaxation's first steps, and DFT finished it. No distortion of lower symmetry was looked for, except any that an order of spins or orbitals brings, so the crystal may be unstable against one.", "The hull is built from a list of measured and predicted phases of these elements, in the same method. Most of those were relaxed by a learned potential and then loosely by DFT, which in a few left the potential's cell as it was.", "In our tests the cohesive energies of 22 transition metals missed by 0.4 eV per atom on average, and a compound carries its elements' errors in proportion.", "The formation energy is relative to bcc Cs, bcc K, fcc Rh and O₂ molecules.", "Our list of phases has no other structure of this formula, so none was compared.", "In our tests on compounds of Rh, Ir, Pd, Pt or Au with oxygen or a halogen, the gap in r²SCAN was typically 30 to 50% narrower than HSE06's, which may itself be too wide."], "values": {"formation_energy_eV_per_atom": -1.217, "energy_above_hull_meV_per_atom": 64, "cohesive_energy_eV_per_atom": 3.62, "band_gap_eV": 1.12, "gap_is_direct": false, "least_direct_gap_eV": 1.16, "density_g_per_cm3": 3.76, "volume_Å3_per_atom": 20.85, "magnetic_order": "none", "dimensions_of_bonding": 3, "is_polar": false, "nearest_neighbours_Å": {"Rh–O": 1.84, "K–O": 2.62, "Cs–O": 3.23}, "neighbours": {"Cs": "8 O (4 at 3.23 and 4 at 3.29 Å) [distorted CsO₈ triangular dodecahedron]", "K": "4 O at 2.62 Å [KO₄, with angles of 98 and 137°]", "Rh": "4 O at 1.84 Å [RhO₄ tetrahedron, angles 107 to 115°]", "O": "1 Rh at 1.84 Å, 2 K at 2.62 Å and 2 Cs at 3.23 and 3.29 Å"}, "shortest_distances_of_other_pairs_Å": {"Cs–K": 3.81, "K–Rh": 3.81, "Cs–Rh": 3.88, "K–K": 3.88}, "lowest_mixture_of_other_formulas": [{"formula": "Cs7Rh3O12", "space_group": "R-3", "share_of_atoms": 0.393, "formation_energy_eV_per_atom": -1.234, "structure_is_from": "our own calculations"}, {"formula": "K4RhO4", "space_group": "C2/m", "share_of_atoms": 0.321, "formation_energy_eV_per_atom": -1.33, "structure_is_by_analogy": true}, {"formula": "K3RhO4", "space_group": "P-1", "share_of_atoms": 0.286, "formation_energy_eV_per_atom": -1.291, "structure_is_by_analogy": true}], "energy_above_that_mixture_meV_per_atom": 64}, "structure": {"cell": {"a": 6.554, "c": 7.765}, "sites": [["Cs", "2a", 0, 0, 0], ["K", "4d", 0, 0.5, 0.25], ["Rh", "2b", 0, 0, 0.5], ["O", "8i", 0.1678, 0.1678, 0.3735]], "relaxed_in": "r²SCAN", "before_relaxation": {"source": "a calculated one from the Alexandria database", "space_group": "I-42m", "cell": {"a": 6.619, "c": 8.021}, "sites": [["Cs", "2a", 0, 0, 0], ["K", "4d", 0, 0.5, 0.25], ["Rh", "2b", 0, 0, 0.5], ["O", "8i", 0.1685, 0.1685, 0.3746]]}}, "notes_on_the_results": {"notes": ["No moments survive from a start with parallel spins.", "The band gap is indirect, from the zone-boundary point k = (0.5, 0.5, 0.5) to a point near k = (0.36, 0, 0). The least direct gap lies at the zone-boundary point k = (0.5, 0.5, 0). Here k is in the reciprocal axes of the conventional cell."]}, "run_times": {"relaxation_and_ground_state": ["The learned potential PET-MAD, first guess at the structure, which DFT may not use (8 atoms): 19 s on 4 vCPUs (AMD EPYC).", "r²SCAN single point, 2 runs (8 atoms): 14 s (75 k-points, spin-polarised) and 14 s (6×6×6 k-mesh) on 4 vCPUs (Intel Xeon).", "r²SCAN relaxation (8 atoms, 5×5×5 k-mesh, 6 steps): 21 s on 4 vCPUs (Intel Xeon).", "r²SCAN single point with band energies, 3 runs (8 atoms, 75 k-points): from 12 s (bands at 15 k-points) to 24 s (bands at 61 k-points) on 4 vCPUs (Intel Xeon), summing to 50 s.", "Together these used 7.9 vCPU-minutes."]}}